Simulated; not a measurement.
{"formula": "C12H6Br2Cu2FeN8", "space_group": "C2/c", "property": "band gap", "method": {"name": "HSE06, without phonons or spin–orbit coupling, but for the values that name the coupling", "program": "dft", "known_error": "In our tests on eight compounds of Cr, Fe, Co or Ni without moments, HSE06's gap was always wider than the measured one, by 0.5 to 2.3 eV, about as much as it lay above plain r²SCAN's."}, "notes": ["If this gap lies between the filled and the empty d levels of Fe, HSE06 may overstate it, since in pyrite it sets such levels over 1 eV farther apart than GW does (Zhang and Jiang, 2021, Front. Chem. 9, 747972).", "HSE06's band edges were sought on its k-mesh, at points where the ground state's bands lie at or near their edges, and where its own levels pointed to a narrower gap. So a place that symmetry doesn't fix is usually taken from those bands, and is only rough.", "Coordinates of k are in the reciprocal axes of the conventional cell."], "caution": "The crystal's structure or ground state is in some doubt; see the notes after the results.", "values": {"band_gap_eV": 2.32, "gap_type": "indirect", "valence_top_at": "Γ", "conduction_bottom_at": "zone-boundary point k = (1, 0, 0)", "least_direct_gap_eV": 2.41, "least_direct_gap_at": "near k = (0.67, 0, 0)", "band_gap_with_spin_orbit_eV": 2.32}, "structure": {"cell": {"a": 13.172, "b": 9.22, "c": 12.991, "beta": 92.11}, "sites": [["Cu", "8f", 0.0665, 0.1192, 0.6882], ["Fe", "4c", 0.25, 0.25, 0], ["C", "8f", 0.0804, 0.1621, 0.8453], ["C", "8f", 0.1218, 0.3389, 0.5273], ["C", "8f", 0.1393, 0.0403, 0.1397], ["C", "8f", 0.1455, 0.4225, 0.6903], ["C", "8f", 0.1521, 0.4717, 0.489], ["C", "8f", 0.1765, 0.4451, 0.1539], ["N", "8f", 0.119, 0.3116, 0.6277], ["N", "8f", 0.1419, 0.2079, 0.9041], ["N", "8f", 0.1845, 0.1291, 0.0967], ["N", "8f", 0.1821, 0.4209, 0.0521], ["H", "8f", 0.1439, 0.4003, 0.7719], ["H", "8f", 0.1561, 0.4898, 0.4073], ["H", "8f", 0.1994, 0.3578, 0.2052], ["Br", "8f", 0.087, 0.1917, 0.4321]], "relaxed_in": "r²SCAN+rVV10", "starting_structure": "a measured one from the Crystallography Open Database"}, "ground_state": {"method": "r²SCAN+rVV10", "program": "dft", "energy_above_hull_meV_per_atom": 336, "band_gap_eV": 1.13, "magnetic_order": "none"}, "notes_on_the_results": {"notes": ["Spin–orbit coupling doesn't change the gap in r²SCAN on this structure, and so is taken not to change HSE06's.", "The remaining notes are on the crystal's structure and ground state.", "Its volume ends 6% smaller than in the measured structure from which it began."]}, "run_times": {"this_property": ["HSE06 single point with band energies (62 atoms, 18 k-points, bands at 6 k-points): 57 s on 32 vCPUs (AMD EPYC).", "r²SCAN single point, 2 runs (62 atoms): 10 s (16 k-points) and 17 s (48 k-points) on 16 vCPUs (AMD EPYC).", "r²SCAN single point with band energies, 2 runs (62 atoms, 16 k-points): 23 s (bands at 50 k-points) and 31 s (bands at 58 k-points) on 16 vCPUs (AMD EPYC).", "r²SCAN+SOC single point with band energies (62 atoms, 16 k-points, with a search for the band edges over many further k-points): 39 s on 16 vCPUs (AMD EPYC).", "Together these used 62 vCPU-minutes.", "Of these, the runs added for a study of the band edges with spin–orbit coupling (methods run: r²SCAN, r²SCAN+SOC) used 32 vCPU-minutes.", "A calculation may also rest on runs that weren't added for it."]}}